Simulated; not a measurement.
{"formula": "Ge(SO3)2", "space_group": "P2_1/c", "property": "refractive index and optical absorption", "method": {"name": "r²SCAN by independent particles, moved to HSE06's gap, without excitons, local fields, phonons or spin–orbit coupling", "program": "dft", "known_error": "In our tests on 54 crystals with direct gaps over 1.2 eV, it missed the refractive index measured below the gap by 3% on average, while Abbe numbers were about a quarter too high, and absorption near the edge was often only half the measured."}, "notes": ["The remaining notes are on the crystal's structure and ground state.", "The gap in r²SCAN is typically 20 to 30% too narrow, by our tests."], "structure": {"cell": {"a": 4.907, "b": 6.643, "c": 8.67, "beta": 123.88}, "sites": [["Ge", "2a", 0, 0, 0], ["S", "4e", 0.32, 0.1866, 0.8086], ["O", "4e", 0.206, 0.0934, 0.2457], ["O", "4e", 0.2771, 0.1717, 0.9733], ["O", "4e", 0.3035, 0.7152, 0.5857]], "relaxed_in": "r²SCAN", "starting_structure": "a guess, made by putting other elements into another crystal's structure, and relaxing or resizing it with learned potentials"}, "values": {"refractive_index_at_long_wavelengths": 1.75, "electronic_permittivity": 3.06, "refractive_index_at_589_nm": 1.77, "refractive_index_at_589_nm_by_polarisation": {"along b": 1.74, "nearly perpendicular to the ab plane": 1.75, "at 4° from a": 1.82}, "birefringence_at_long_wavelengths": 0.076, "birefringence_at_589_nm": 0.081, "abbe_number": 48, "onset_of_direct_absorption_at_1_per_μm_eV": 5.32, "onset_above_band_gap_eV": 0.25, "onset_of_direct_absorption_at_10_per_μm_eV": 6.81, "direct_absorption_at_589_nm_per_μm": 0, "efficiency_of_an_ideal_solar_cell_0.5_μm_thick_by_direct_absorption_percent": 0.0}, "ground_state": {"method": "r²SCAN", "program": "dft", "energy_above_hull_meV_per_atom": 32, "magnetic_order": "none"}, "notes_on_the_results": {"notes": ["Every transition is moved up by 1.09 eV, which makes the least direct gap 5.09 eV, as in HSE06. That is also its band gap, to within 0.02 eV.", "The transition across r²SCAN's least direct gap, at Γ, is weak: its Kane energy 2|p|²/m is 0.21 eV, as a mean over polarisations. The first transition at that point whose mean Kane energy is 1 eV or more lies 1.65 eV higher.", "Some polarisation reaches 1 per μm at 5.14 eV, and at 5.76 eV all of them do, a spread of 0.61 eV. The first polarisation lies along b and the last at 6° from a, 90° apart.", "Up to 12 eV, the mean ε₂, smoothed by 0.1 eV, has peaks of 4.2 at 8.1 eV and 2.8 at 11.6 eV.", "The onsets share the error of HSE06's gap. In our tests on crystals other than halides to which it gave 4 to 6 eV, HSE06 missed 14 measured band gaps by 0.4 eV on average, nearly always too narrow, and 28 edges of absorption by as much, either way."]}, "run_times": {"this_property": ["HSE06 single point with band energies (18 atoms, 24 k-points, bands at 5 k-points): 21 s on 16 vCPUs (AMD EPYC).", "r²SCAN single point with independent-particle optics, 2 runs (18 atoms, 72 k-points): 19 s (1 k-point for the optics, 31 empty bands) and 4.1 min (52 empty bands, k·p interpolation between the k-points) on 4 vCPUs (AMD EPYC).", "Together these used 23 vCPU-minutes."]}}